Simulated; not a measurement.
{"subject": "A step of wet etching: the Si–O bond of Si(OH)₃–OB(OH)₂, attacked in water by water, helped by NH₃, with 3 further water molecules", "context": "The cluster is a free molecule that stands for one site of borosilicate glass, with no lattice to hold it. The etchant is met in ammonia and the SC-1 clean. Clusters and etchants are crossed systematically, so this needn't be a workable etch, and one step's rate isn't a film's etch rate.", "cluster_smiles": "OB(O)[O:2][Si:1](O)(O)O", "etchant_smiles": "[OH2:3].N", "numbered_atoms": "1 is the centre, 2 leaves it, and 3 or an atom like it attacks. Protons on N, O, S and halogens are free to move, so the names are of the starting forms.", "total_charge": 0, "method": {"search": "A learned potential (OrbMol-v2), with a correction for the solvent that we fitted to DFT, searched at random for the complexes, intermediates and saddles, with protons passing directly or by way of the other molecules. It kept only paths on which the named etchant breaks the named bond, though a water may bind the centre too, and which leave the cluster's other bonds whole. So an attack by another of the molecules, on another bond or on a capping group may be faster. Most of that search ran on a quicker network that we taught to copy the potential, which then refined the lowest. All structures are closed shells, so no path by way of radicals, or of the solid's own electrons and holes, was searched.", "structures_and_vibrations": "B3LYP-D4 in PySCF, in a C-PCM continuum of water with SMD's radii (but at least 2 Å for metals), then converged the lowest candidates, followed each saddle downhill to both its ends by relaxations in short steps, and gave the vibrations, by differences of its forces. Its basis is def2-SVP on H to F, and def2-TZVP on heavier atoms without the main groups' f functions, with diffuse functions on N, chalcogens and halogens. Every structure, vibration and energy here is from DFT or beyond. ", "energies": "Final energies are single points by PySCF, in the def2-TZVPD basis with density fitting, in SMD's continuum of water at 25 °C, with SMD18's radii for Br and I and at least 2 Å for each metal. Elements past Kr have def2's scalar-relativistic core potentials, and there is no other relativity, no spin–orbit coupling and no counterpoise correction. The second continuum is C-PCM, with 1.2 times the van der Waals radii (1.32 Å for H, and at least 2.4 Å for metals) and no surface tensions. The values in a vacuum are on the same structures. There most ions with two or more negative charges don't bind their last electrons, which only the basis holds in. CCSD(T) is a composite estimate of its basis limit in a vacuum, with ωB97M-V's solvation energy added: Hartree–Fock in quadruple zeta, MP2's correlation extrapolated from triple and quadruple zeta (both by PySCF), and Psi4's DLPNO-CCSD(T) less its local MP2 in triple zeta, with its normal cut-offs, but for a tight one on pairs and looser ones on triples. The bases are jun-cc-pV(n+d)Z for H, B to F and Al to Cl, cc-pwCVnZ for the d block, and aug-cc-pwCVnZ less its highest diffuse shell for the heavier p block, with core potentials from Cu on. The d block's outer cores and the heavier p block's d shells are correlated, and other cores are frozen. On 14 small reactions of ours, the local approximation was 0.014 eV (0.6% of their mean size) from canonical CCSD(T) on average, and at most 0.04 eV (3%), and bound every complex a little too weakly.", "charges_and_bond_orders": "Charges, Wiberg's bond orders (both in intrinsic atomic orbitals) and frontier levels are ωB97M-V's in SMD. Atoms are numbered by their lines in that point's own structure, and angles are in degrees.", "free_energies": "A free energy adds to each method's energy the zero-point and thermal terms of a rigid rotor and harmonic oscillator, with Grimme's free-rotor entropy for soft modes, at 1 mol/L. Each state is the lowest arrangement that was found for it, with no symmetry number or entropy of conformers, so values are for one bond. Changes of conformer and of hydrogen bonds, the moves of protons away from an intermediate's centre or within the reactants' and products' complexes, and a metal's uptake of water are all taken to be fast.", "barriers_and_rates": "The barrier is the largest rise in free energy along the path, from the separate reactants, their complex, or any intermediate that is reached before that rise's top. B3LYP-D4, with estimated thermal terms, judges which minima off the path are so reached. But where such a minimum seemed deep enough to raise the barrier, and its way in lay within about 30 kJ/mol of that top, ωB97M-V at 25 °C settles it for all methods. Every method's barrier is along the path that is lowest by ωB97M-V, which needn't be its own lowest. Rates are Eyring's, with no tunnelling or recrossing. The continuum is that of pure water at 25 °C at every temperature, which is a rough stand-in for a hot or concentrated bath, and its own entropy is counted in the energy. Bringing molecules together costs a gas's entropy here, so a barrier from the separate reactants probably grows too fast with temperature, by roughly 15 kJ/mol in 100 K, and these rates give no reliable activation energy."}, "known_errors": "These calculations missed their check against measurements, in every method. On 31 measured rates of molecules in water, ωB97M-V's barriers are 13 kJ/mol (17%) off on average, which is over a hundredfold in rate. It orders 49 of 53 clearly different pairs of molecules' rates rightly, but its differences are about as far off as the measured ones are large. Against 19 etch rates of Si, Ge and their compounds, each taken as one site's barrier, it's 27 kJ/mol (30%) off, and orders only 16 of 21 clear pairs rightly, so it doesn't predict selectivities. Its 22 activation energies are 30 kJ/mol (51%) too low on average. No molecule tested an oxidation, fluoride's attack on Si, or any bond of Si or Ge but Si–O, and nothing tested HfO₂, ZrO₂, a low-k film or any III–V compound but AlN. For Si–O bonds, ωB97M-V's barriers are 13 kJ/mol (19%) too high on average for four methylsiloxanes with H₃O⁺ and OH⁻, but 30 (30%) too low against six etch rates of silica. Water's own path also runs in such a bath, so a barrier above water's doesn't mean that this etchant slows the step. In our own tests, three new searches in place of the one, with an earlier and less thorough way of following them up, moved 102 barriers by 4 kJ/mol (6%) on average, 13 of them by over 10, and by at most 26. Converging and vibrating the structures again in a triple-zeta basis on every atom moved 21 smaller cases' barriers by 1.2 kJ/mol (1.4%) on average, and by at most 4. The forces leave out the grid's response. Adding it, on a finer grid, moved 34 structures' free energies by 0.3 kJ/mol on average (0.4% of a typical barrier), and by at most 3.", "separate_reactants": {"about": "The zero of every level is the cluster alone at 1 mol/L, and the etchant together with its waters at 1 mol/L, each in the continuum.", "cluster": {"centre": "Si5", "centre's_charge": 1.98, "centre's_neighbours": [{"atoms": "Si5–O4", "group": "O(B), which leaves", "length_ang": 1.634, "bond_order": 0.67, "charge": -0.89, "hydrogen_bonds_accepted": 0}, {"atoms": "Si5–O6", "group": "OH", "length_ang": 1.635, "bond_order": 0.75, "charge": -0.91, "hydrogen_bonds_accepted": 0, "angle_from_the_leaving_atom": 105}, {"atoms": "Si5–O7", "group": "OH", "length_ang": 1.631, "bond_order": 0.76, "charge": -0.91, "hydrogen_bonds_accepted": 0, "angle_from_the_leaving_atom": 113}, {"atoms": "Si5–O8", "group": "OH", "length_ang": 1.629, "bond_order": 0.76, "charge": -0.91, "hydrogen_bonds_accepted": 0, "angle_from_the_leaving_atom": 109}], "highest_filled_eV": -11.565, "lowest_empty_eV": 0.49}, "etchant_with_its_waters": {"molecules": "NH₃ + 4 H₂O", "highest_filled_eV": -10.638, "imaginary_modes_counted_as_real_per_cm": ["34i"]}}, "mechanism": "associative: the centre takes a new group, and the bond breaks afterwards", "lowest_path_found": [{"point": "the reactants' complex", "molecules": "BSiH₄O₆⁻ + NH₄⁺ + 4 H₂O", "free_energy_at_25_C_kJ_per_mol": {"ωB97M-V": 11.5, "PBE0-D3(BJ)": 0.3, "r²SCAN-D4": -3.0, "LC-ωPBE-D3(BJ)": 9.2, "ωB97M-V in C-PCM": 11.4}, "energy_without_thermal_terms_by_ωB97M-V_kJ_per_mol": -63.4, "centre": "Si5", "centre's_charge": 1.89, "centre's_neighbours": [{"atoms": "Si5–O4", "group": "O(B), which leaves", "length_ang": 1.666, "bond_order": 0.64, "charge": -0.88, "hydrogen_bonds_accepted": 0}, {"atoms": "Si5–O6", "group": "O", "length_ang": 1.597, "bond_order": 0.9, "charge": -1.06, "hydrogen_bonds_accepted": 3, "angle_from_the_leaving_atom": 109}, {"atoms": "Si5–O7", "group": "OH", "length_ang": 1.652, "bond_order": 0.71, "charge": -0.91, "hydrogen_bonds_accepted": 1, "angle_from_the_leaving_atom": 108}, {"atoms": "Si5–O8", "group": "OH", "length_ang": 1.642, "bond_order": 0.75, "charge": -0.94, "hydrogen_bonds_accepted": 0, "angle_from_the_leaving_atom": 104}]}, {"point": "saddle 1", "what": "Between the two ends of its descents, Si5–O9 forms and H20 moves from O9 to N10.", "unstable_mode_per_cm": "140i", "that_mode_mostly_changes": ["Si5–O9"], "free_energy_at_25_C_kJ_per_mol": {"ωB97M-V": 45.5, "PBE0-D3(BJ)": 46.7, "r²SCAN-D4": 40.6, "LC-ωPBE-D3(BJ)": 48.7, "ωB97M-V in C-PCM": 47.7}, "energy_without_thermal_terms_by_ωB97M-V_kJ_per_mol": -21.2, "centre": "Si5", "centre's_charge": 1.91, "centre's_neighbours": [{"atoms": "Si5–O4", "group": "O(B), which leaves", "length_ang": 1.69, "bond_order": 0.6, "charge": -0.89, "hydrogen_bonds_accepted": 0}, {"atoms": "Si5–O6", "group": "OH", "length_ang": 1.665, "bond_order": 0.69, "charge": -0.88, "hydrogen_bonds_accepted": 1, "angle_from_the_leaving_atom": 99}, {"atoms": "Si5–O7", "group": "OH", "length_ang": 1.641, "bond_order": 0.74, "charge": -0.91, "hydrogen_bonds_accepted": 1, "angle_from_the_leaving_atom": 99}, {"atoms": "Si5–O8", "group": "OH", "length_ang": 1.649, "bond_order": 0.74, "charge": -0.91, "hydrogen_bonds_accepted": 0, "angle_from_the_leaving_atom": 96}, {"atoms": "Si5–O9", "group": "OH₂", "length_ang": 2.25, "bond_order": 0.23, "charge": -0.75, "hydrogen_bonds_accepted": 0, "angle_from_the_leaving_atom": 176}], "other_changing_bonds": [{"atoms": "O9–H20", "length_ang": 1.026, "bond_order": 0.66}], "other_imaginary_modes_counted_as_real_per_cm": ["25i"]}, {"point": "intermediate 1", "what": "an adduct", "molecules": "BSiH₆O₇⁻ + NH₄⁺ + 3 H₂O", "free_energy_at_25_C_kJ_per_mol": {"ωB97M-V": 30.1, "PBE0-D3(BJ)": 28.2, "r²SCAN-D4": 21.0, "LC-ωPBE-D3(BJ)": 28.7, "ωB97M-V in C-PCM": 32.5}, "energy_without_thermal_terms_by_ωB97M-V_kJ_per_mol": -52.5, "centre": "Si5", "centre's_charge": 1.87, "centre's_neighbours": [{"atoms": "Si5–O4", "group": "O(B), which leaves", "length_ang": 1.812, "bond_order": 0.48, "charge": -0.85, "hydrogen_bonds_accepted": 1}, {"atoms": "Si5–O6", "group": "OH", "length_ang": 1.681, "bond_order": 0.69, "charge": -0.92, "hydrogen_bonds_accepted": 0, "angle_from_the_leaving_atom": 90}, {"atoms": "Si5–O7", "group": "OH", "length_ang": 1.695, "bond_order": 0.66, "charge": -0.88, "hydrogen_bonds_accepted": 1, "angle_from_the_leaving_atom": 89}, {"atoms": "Si5–O8", "group": "OH", "length_ang": 1.695, "bond_order": 0.66, "charge": -0.89, "hydrogen_bonds_accepted": 1, "angle_from_the_leaving_atom": 89}, {"atoms": "Si5–O9", "group": "OH", "length_ang": 1.761, "bond_order": 0.56, "charge": -0.9, "hydrogen_bonds_accepted": 1, "angle_from_the_leaving_atom": 178}], "imaginary_modes_counted_as_real_per_cm": ["14i"]}, {"point": "saddle 2", "what": "Between the two ends of its descents, Si5–O4 breaks.", "unstable_mode_per_cm": "169i", "that_mode_mostly_changes": ["O4–Si5"], "free_energy_at_25_C_kJ_per_mol": {"ωB97M-V": 53.5, "PBE0-D3(BJ)": 50.2, "r²SCAN-D4": 44.7, "LC-ωPBE-D3(BJ)": 53.5, "ωB97M-V in C-PCM": 55.7}, "energy_without_thermal_terms_by_ωB97M-V_kJ_per_mol": -27.9, "centre": "Si5", "centre's_charge": 1.89, "centre's_neighbours": [{"atoms": "Si5–O4", "group": "O(B), which leaves", "length_ang": 2.28, "bond_order": 0.23, "charge": -0.87, "hydrogen_bonds_accepted": 1}, {"atoms": "Si5–O6", "group": "OH", "length_ang": 1.668, "bond_order": 0.69, "charge": -0.89, "hydrogen_bonds_accepted": 1, "angle_from_the_leaving_atom": 80}, {"atoms": "Si5–O7", "group": "OH", "length_ang": 1.692, "bond_order": 0.63, "charge": -0.9, "hydrogen_bonds_accepted": 1, "angle_from_the_leaving_atom": 174}, {"atoms": "Si5–O8", "group": "OH", "length_ang": 1.654, "bond_order": 0.73, "charge": -0.92, "hydrogen_bonds_accepted": 0, "angle_from_the_leaving_atom": 81}, {"atoms": "Si5–O9", "group": "OH", "length_ang": 1.643, "bond_order": 0.76, "charge": -0.93, "hydrogen_bonds_accepted": 0, "angle_from_the_leaving_atom": 87}]}, {"point": "the products' complex", "molecules": "SiH₃O₄⁻ + BH₃O₃ + NH₄⁺ + 3 H₂O", "free_energy_at_25_C_kJ_per_mol": {"ωB97M-V": 14.5, "PBE0-D3(BJ)": 4.6, "r²SCAN-D4": -0.1, "LC-ωPBE-D3(BJ)": 12.7, "ωB97M-V in C-PCM": 19.4}, "energy_without_thermal_terms_by_ωB97M-V_kJ_per_mol": -64.5, "centre": "Si5", "centre's_charge": 1.89, "centre's_neighbours": [{"atoms": "Si5–O4", "group": "OH(B), which leaves", "length_ang": 3.71, "bond_order": 0, "charge": -0.78, "hydrogen_bonds_accepted": 0}, {"atoms": "Si5–O6", "group": "OH", "length_ang": 1.651, "bond_order": 0.73, "charge": -0.94, "hydrogen_bonds_accepted": 0}, {"atoms": "Si5–O7", "group": "OH", "length_ang": 1.678, "bond_order": 0.65, "charge": -0.89, "hydrogen_bonds_accepted": 1}, {"atoms": "Si5–O8", "group": "O", "length_ang": 1.595, "bond_order": 0.9, "charge": -1.05, "hydrogen_bonds_accepted": 3}, {"atoms": "Si5–O9", "group": "OH", "length_ang": 1.637, "bond_order": 0.76, "charge": -0.94, "hydrogen_bonds_accepted": 0}]}], "barrier": {"at_25_C_kJ_per_mol": {"ωB97M-V": 53.5, "PBE0-D3(BJ)": 50.2, "r²SCAN-D4": 47.6, "LC-ωPBE-D3(BJ)": 53.5, "ωB97M-V in C-PCM": 55.7}, "range_over_the_methods_kJ_per_mol": 8.1, "that_range_as_percent_of_ωB97M-V's_barrier": 15, "by_ωB97M-V_it_runs": "from the separate reactants to saddle 2", "its_parts_by_ωB97M-V_kJ_per_mol": {"energy_in_a_vacuum": -4.8, "the_continuum": -23.0, "zero_point_energy": 20.2, "thermal_enthalpy": -6.2, "minus_T_times_entropy": 67.4}, "the_same_rise_by_the_structures'_B3LYP-D4_kJ_per_mol": 52.3}, "rates": [{"celsius": 25, "barrier_by_ωB97M-V_kJ_per_mol": 53.5, "log10_of_the_rate_per_second_with_1_mol_per_L_of_etchant": {"ωB97M-V": 3.4, "PBE0-D3(BJ)": 4.0, "r²SCAN-D4": 4.4, "LC-ωPBE-D3(BJ)": 3.4, "ωB97M-V in C-PCM": 3.0}, "log10_of_the_dilute_rate_constant_from_the_separate_reactants_by_ωB97M-V_L_per_mol_s": 3.4}, {"celsius": 80, "barrier_by_ωB97M-V_kJ_per_mol": 65.9, "log10_of_the_rate_per_second_with_1_mol_per_L_of_etchant": {"ωB97M-V": 3.1, "PBE0-D3(BJ)": 3.6, "r²SCAN-D4": 4.4, "LC-ωPBE-D3(BJ)": 3.1, "ωB97M-V in C-PCM": 2.8}}], "net_reaction": {"about": "That bond's reaction with the neutral reagent, between separate molecules in the continuum with no explicit water, each at 1 mol/L but for water, which is pure. Against eight measured equilibria, ωB97M-V's net reactions are 28 kJ/mol (109%) too favourable for the four in which HF replaces a borate's OH, and 6 (47%) off on average for the rest.", "smiles": "O + OB(O)O[Si](O)(O)O >> OB(O)O + O[Si](O)(O)O", "free_energy_at_25_C_kJ_per_mol": {"ωB97M-V": -10.5, "PBE0-D3(BJ)": -11.5, "r²SCAN-D4": -11.2, "LC-ωPBE-D3(BJ)": -10.7, "CCSD(T)": -9.6, "ωB97M-V in C-PCM": -9.5}, "energy_without_thermal_terms_by_ωB97M-V_kJ_per_mol": 4.2}, "other_saddles_or_held_points": {"about": "These are the structures' own B3LYP-D4 energies, with no thermal terms, above the reactants' complex. None is on the paths above.", "list": [{"between": ["intermediate 1", "an adduct"], "is_a_saddle": true, "energy_kJ_per_mol": 56.0, "changing_bonds_ang": ["O–H 1.15", "N–H 1.37"]}, {"between": ["the reactants' complex", "an adduct"], "is_a_saddle": true, "energy_kJ_per_mol": 59.3, "changing_bonds_ang": ["Si–O 2.30"]}]}, "starts_in_the_search": 8914, "series": ["Si(OH)₃ bound to a glass's dopant through O, in which what changes is the group that leaves", "Si(OH)₃–OB(OH)₂ with each etchant"], "structures_ang": {"the separate cluster": ["O 2.422 1.452 0.560", "B 1.533 0.458 0.258", "O 1.956 -0.838 0.142", "O 0.203 0.745 0.060", "Si -1.135 -0.137 -0.262", "O -1.400 -1.011 1.094", "O -0.992 -1.056 -1.603", "O -2.360 0.864 -0.652", "H 2.009 2.328 0.617", "H 2.907 -0.954 0.293", "H -2.158 -1.614 1.121", "H -0.351 -1.783 -1.606", "H -2.633 1.546 -0.021"], "the reactants' complex": ["O -2.320 -0.657 -2.471", "B -3.119 -0.430 -1.381", "O -4.485 -0.368 -1.509", "O -2.599 -0.252 -0.117", "Si -0.996 -0.286 0.336", "O -0.088 -0.457 -0.967", "O -0.678 1.090 1.194", "O -0.904 -1.520 1.417", "O 1.518 0.903 2.863", "N 2.211 -1.734 -0.560", "O -0.297 3.288 -0.329", "O 1.722 -1.741 2.266", "O 0.832 1.687 -2.210", "H -1.372 -0.653 -2.173", "H -4.784 -0.495 -2.421", "H 0.157 2.824 -1.080", "H -0.550 1.929 0.675", "H -0.011 -1.709 1.789", "H 1.251 1.112 3.772", "H 1.765 -0.811 2.609", "H 3.017 -1.184 -0.871", "H 1.292 -1.224 -0.801", "H 2.241 -2.654 -1.009", "H 0.703 1.032 2.320", "H 0.366 3.892 0.039", "H 2.243 -1.848 0.473", "H 2.011 -2.316 2.990", "H 0.395 1.724 -3.074", "H 0.479 0.856 -1.770"], "saddle 1": ["O -2.863 0.228 -2.493", "B -2.891 1.487 -1.944", "O -3.721 2.400 -2.556", "O -2.153 1.842 -0.851", "Si -0.975 1.074 0.085", "O 0.355 1.962 -0.379", "O -1.116 -0.439 -0.535", "O -1.661 1.429 1.542", "O 0.589 0.185 1.437", "N -0.333 -1.982 2.699", "O 2.969 1.239 -0.880", "O 0.702 -2.402 -0.516", "O 3.184 -1.355 -0.084", "H -2.245 -0.326 -1.967", "H -3.693 3.268 -2.128", "H 0.151 2.637 -1.045", "H -0.406 -1.132 -0.453", "H -1.126 1.226 2.321", "H 1.421 -0.053 1.002", "H 0.269 -0.663 1.920", "H 0.332 -2.760 2.708", "H -1.176 -2.323 2.231", "H -0.589 -1.803 3.673", "H 3.519 1.833 -0.347", "H 2.040 1.500 -0.673", "H 1.622 -2.052 -0.395", "H 0.696 -2.792 -1.403", "H 3.193 -0.421 -0.415", "H 3.903 -1.806 -0.553"], "intermediate 1": ["O 2.117 2.165 -2.614", "B 2.380 1.447 -1.459", "O 3.690 1.288 -1.066", "O 1.320 0.940 -0.777", "Si 1.091 -0.147 0.655", "O 0.547 -1.374 -0.356", "O 2.737 0.018 1.024", "O 0.007 0.982 1.305", "O 0.808 -1.230 2.015", "N -2.733 -0.497 -1.100", "O -1.475 -2.623 2.164", "O -1.031 1.498 -2.042", "O -2.528 -0.103 1.658", "H 2.923 2.500 -3.034", "H 3.678 0.777 -0.222", "H -2.734 -0.371 -0.054", "H 3.041 -0.558 1.740", "H -0.056 1.795 0.782", "H 0.573 -1.125 -1.290", "H 0.880 -0.792 2.874", "H -2.109 0.233 -1.528", "H -3.685 -0.402 -1.466", "H -2.378 -1.431 -1.330", "H -0.589 -2.163 2.116", "H -1.525 -2.983 3.062", "H -0.846 1.502 -2.993", "H -0.155 1.322 -1.611", "H -1.652 0.349 1.610", "H -2.296 -1.019 1.937"], "saddle 2": ["O 1.432 -3.816 0.612", "B 0.352 -2.954 0.805", "O -0.716 -3.501 1.528", "O 0.279 -1.699 0.365", "Si -1.417 -0.181 0.503", "O -0.271 0.593 1.436", "O -2.578 1.050 0.479", "O -1.209 -0.194 -1.138", "O -2.308 -1.352 1.233", "N 2.437 -0.538 -0.778", "O 0.480 3.060 0.332", "O -2.106 3.506 -0.601", "O 1.688 1.963 -1.847", "H 2.147 -3.411 0.101", "H -0.605 -4.425 1.793", "H 2.829 -1.135 -1.513", "H -3.030 1.211 1.319", "H -0.549 -0.848 -1.412", "H 0.506 0.031 1.585", "H -1.863 -2.206 1.422", "H 3.159 -0.381 -0.067", "H 2.153 0.382 -1.192", "H 1.594 -1.024 -0.330", "H -0.393 3.350 -0.021", "H 0.266 2.225 0.806", "H -2.172 3.446 -1.566", "H -2.335 2.601 -0.271", "H 0.987 1.841 -2.505", "H 1.242 2.409 -1.079"], "the products' complex": ["O 1.602 3.190 -2.010", "B 1.389 2.054 -1.257", "O 1.984 0.875 -1.658", "O 0.585 2.179 -0.166", "Si 0.242 -1.451 0.516", "O -0.284 -2.337 -0.774", "O 1.853 -1.067 0.250", "O -0.499 -0.050 0.691", "O 0.104 -2.500 1.765", "N -2.129 0.541 -1.358", "O -0.063 -0.635 -2.995", "O -0.004 -1.350 4.226", "O -1.181 0.822 3.086", "H 2.225 3.044 -2.738", "H 1.980 0.164 -0.970", "H -1.563 0.212 -2.162", "H 2.472 -1.798 0.099", "H 0.253 1.312 0.219", "H -0.211 -1.881 -1.641", "H 0.084 -2.126 2.684", "H -1.570 0.321 -0.472", "H -3.032 0.057 -1.348", "H -2.289 1.550 -1.438", "H 0.043 -0.893 -3.923", "H 0.724 -0.096 -2.772", "H -0.628 -1.792 4.821", "H -0.462 -0.517 3.938", "H -0.928 0.524 2.160", "H -0.696 1.649 3.228"]}, "run_times": ["search by a learned potential (OrbMol-v2) plus a model of solvation (29 atoms): 644 s on 32 vCPUs (AMD EPYC).", "convergence of saddles, with the descents to their ends, by B3LYP-D4 in C-PCM water, in PySCF, 4 runs (29 atoms): 702 to 1,606 s each on 8 vCPUs (AMD EPYC, Intel Xeon).", "relaxation of the lowest candidates by B3LYP-D4 in C-PCM water, in PySCF, 3 runs (29 atoms): 464 to 1,242 s each on 8 vCPUs (AMD EPYC, Intel Xeon).", "vibrations by B3LYP-D4 in C-PCM water, in PySCF, 5 runs (29 atoms): 689 to 1,096 s each on 32 vCPUs (AMD EPYC, Intel Xeon).", "search by a learned potential (OrbMol-v2) plus a model of solvation, 2 runs (13 to 16 atoms): 172 to 433 s each on 16 vCPUs (AMD EPYC).", "relaxation of the lowest candidates by B3LYP-D4 in C-PCM water, in PySCF, 5 runs (3 to 16 atoms): 17 to 233 s each on 4 vCPUs (AMD EPYC).", "vibrations by B3LYP-D4 in C-PCM water, in PySCF (13 atoms): 165 s on 16 vCPUs (AMD EPYC).", "vibrations by B3LYP-D4 in C-PCM water, in PySCF, 4 runs (3 to 16 atoms): 7 to 267 s each on 4 vCPUs (AMD EPYC).", "search by a learned potential (OrbMol-v2) plus a model of solvation, 3 runs (3 to 9 atoms): 10 to 208 s each on 4 vCPUs (AMD EPYC).", "def2-TZVPD single points in PySCF, in four functionals in SMD water, and in ωB97M-V also in C-PCM and a vacuum, 5 runs (29 atoms): 623 to 836 s each on 8 vCPUs (AMD EPYC, Intel Xeon).", "def2-TZVPD single points in PySCF, in four functionals in SMD water, and in ωB97M-V also in C-PCM and a vacuum, 5 runs (3 to 16 atoms): 18 to 234 s each on 4 vCPUs (AMD EPYC, Intel Xeon)."]}